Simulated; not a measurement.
{"formula": "TaVO5", "space_group": "P2_1/c", "property": "point defect", "of": {"defect": "interstitial H"}, "method": {"name": "DD-RSH-CAM supercell at one k-point, with the atoms held where r²SCAN left them after a search in PBEsol, and corrected for its size", "program": "Our DFT code for the hybrid's energies, with VASP 6.6.1 for the search and the defect's orbitals, our DFT code for the band gap and the permittivities, and pydefect 0.10.1 for the correction", "known_error": "This sort of defect wasn't checked systematically, but donors' levels deeper than 0.1 eV were 0.4 eV from measured ones on average, and anion vacancies' 0.2 eV. Those checks against measurement, and any on this hybrid's levels in the notes, took its energies from VASP, and weren't repeated with our DFT code's, which are used here."}, "notes": ["Charges from +1 to −1 were calculated, in a supercell of 112 atoms whose images lie 11.1 Å apart. There, at one mean-value k-point, away from Γ, VASP relaxed eleven defect structures with PBEsol, and then, with r²SCAN, the best at each charge that the defect held. A relaxation stops, often at its first step in the second functional, once it is predicted to gain under 4 meV more in the first or 8 meV in the second, and that gain is counted. One that runs out of steps may have up to 50 meV left. The size correction (after Kumagai and Oba) uses a static permittivity of 25 to 44 by axis.", "Only its likeliest places were calculated, so a lower one may have been missed. Only the nearest neighbours are listed, so longer bonds may be left out.", "The remaining notes are on the crystal's structure and ground state.", "In our tests on thirteen oxides of pentavalent V, the gap in r²SCAN was from 13% narrower than the measured one to 30% wider, and more often wider."], "caution": "Some of these results are doubtful; see the notes after them.", "values": {"host_band_gap_eV": 5.13, "stable_charges": [1, 0], "further_charges_may_be_stable": true, "transition_levels": [{"charges": "+1/0", "above_valence_band_eV": 3.32, "below_conduction_band_eV": 1.81}]}, "structure": {"cell": {"a": 13.778, "b": 5.53, "c": 13.901, "beta": 120.34}, "sites": [["Ta", "4e", 0.0587, 0.2472, 0.3578], ["Ta", "4e", 0.4413, 0.7486, 0.7991], ["V", "4e", 0.1544, 0.7406, 0.562], ["V", "4e", 0.3457, 0.2424, 0.9076], ["O", "4e", 0.0054, 0.5197, 0.2604], ["O", "4e", 0.0768, 0.7452, 0.1268], ["O", "4e", 0.1194, 0.5251, 0.9724], ["O", "4e", 0.128, 0.0237, 0.9925], ["O", "4e", 0.2045, 0.248, 0.3654], ["O", "4e", 0.2953, 0.7425, 0.1611], ["O", "4e", 0.3749, 0.522, 0.3669], ["O", "4e", 0.378, 0.0234, 0.3509], ["O", "4e", 0.423, 0.2371, 0.5499], ["O", "4e", 0.4971, 0.0192, 0.757]], "relaxed_in": "r²SCAN", "starting_structure": "a calculated one from the Materials Project"}, "ground_state": {"method": "r²SCAN", "program": "our DFT code", "energy_above_hull_meV_per_atom": 0, "magnetic_order": "none"}, "notes_on_the_results": {"notes": ["VASP then ran DD-RSH-CAM on four of the defect's structures and on the perfect cell, with the atoms held. Those are the states that were stable in r²SCAN or might become so, and the hybrid hasn't tested any other charge. The valence-band top is the perfect cell's highest level, moved by r²SCAN's step from its k-point to the true top, and the gap of 5.1 eV is DD-RSH-CAM's by our DFT code. These values leave out spin–orbit coupling, which hardly changes the ground state's gap. DD-RSH-CAM's share of exact exchange falls from 100% at short range to 23% at long range, which is the inverse of the crystal's electronic permittivity, and is half way between at 0.4 Å. Where a band edge is made of d levels whose shell isn't full, DD-RSH-CAM's gap can be far too wide: by 1 to 3 eV in the monoxides from MnO to NiO (Liu et al., 2020, J. Phys.: Condens. Matter 32, 015502). In our tests it is 0.7 eV too wide in TiO₂, whose shell is empty, and in LiCoO₂, whose cobalt has no moment, it is 6.5 eV where HSE06 gives 4.2. Our DFT code then ran each of VASP's DD-RSH-CAM supercells again, with its own PAW files, starting from VASP's spins, and sought no other spin. The hybrid's energies and forces, the potentials for its size corrections and the perfect cell's levels are all our DFT code's. VASP's runs give only the shapes and heights of the defect's orbitals, which decide whether a state counts, and the atoms' shares of the spin.", "As the Fermi level rises through the gap, the defect's charge goes from +1 to 0. (+1/0) lies 3.32 eV above the valence-band top and 1.81 eV below the conduction-band bottom. No negative state was found to be stable in the gap (but no starting structure put a second electron into the first one's distortion).", "Counting from the valence-band top, the study from r²SCAN's energies, in HSE06's gap of 3.6 eV, has (+1/0) at 3.19 eV. That puts (+1/0) 0.41 eV below HSE06's conduction-band bottom. That study's energy at a charge of 0 isn't plain r²SCAN's, whose self-interaction tends to spread a carrier. The trapped electron's energy is taken from its orbital, as calculated in the same structure without that carrier.", "At a charge of +1, it has 1 O at 0.97 Å. At a charge of 0, with one unpaired electron and 95% of the atoms' spin on one V, it has 1 O at 0.98 Å.", "At a charge of 0, DD-RSH-CAM leaves a force of 2.6 eV/Å, net of any in the perfect cell, on an atom, so that state might gain up to some tenths of an eV by relaxing. With self-interaction taken out, the study in r²SCAN traps an electron 0.41 eV from the conduction-band bottom, at a charge of 0. Methods can differ by half an eV or more on such a carrier, even on one structure."]}, "run_times": {"this_property": ["Our DFT code, r²SCAN DFPT permittivity and Born charges with their ground state (56 atoms, 16 k-points, further k-points of its own for the field's response): 1.9 min on 16 vCPUs (AMD EPYC).", "Our DFT code, RPA@r²SCAN dielectric matrix at one q-point with its ground state (56 atoms, 2 k-points, 3,813 empty bands, 100 eV screening cutoff): 9.1 min on 16 vCPUs (AMD EPYC).", "Our DFT code, DD-RSH-CAM single point (56 atoms, 8 k-points): 6.3 min on 32 vCPUs (AMD EPYC).", "Our DFT code, HSE06 single point (56 atoms, 8 k-points): 3.6 min on 32 vCPUs (AMD EPYC).", "Our DFT code, r²SCAN single point with band energies (56 atoms, 30 k-points, bands at 4 k-points): 22 s on 16 vCPUs (AMD EPYC).", "Our DFT code, r²SCAN DFPT Γ-point phonons, permittivity and Born charges with their ground state (56 atoms, 16 k-points, further k-points of its own for the field's response): 8.1 min on 16 vCPUs (AMD EPYC).", "pydefect, finite-size charge corrections, 20 runs: 2 to 5 s each on 4 vCPUs, summing to 56 s.", "pydefect, finite-size charge corrections, 2 runs: 3 to 4 s each on 16 vCPUs (AMD EPYC).", "Our DFT code, DD-RSH-CAM single point of a supercell, 5 runs (1 k-point): from 3.5 min (113 atoms) to 26 min (113 atoms, spin-polarised) on 16 vCPUs (Intel Xeon), summing to 49 min.", "Its runs, timed or not, include those on the perfect crystal, and the semilocal search for the defect's structures."]}}